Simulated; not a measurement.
{"material": "Pd3Si", "space_group": "Pnma (62)", "method": "Plane-wave PAW DFT in our DFT code, on a perfect, fully ordered crystal, which may really be disordered, or stable only at another pressure or temperature. The main method, r²SCAN, relaxed it at 0 K within its space group, and searched its primitive cell for a lower electronic or magnetic state. Its Fermi surface is in r²SCAN, PBEsol, LAK (the meta-GGA of Lebeda, Aschebrock and Kümmel), HSE06 and r²SCAN with spin–orbit coupling, all from that structure and any moments, with no further search. Spin–orbit coupling is left out unless it's named. The interpolated bands were cut into sheets at a row of energies, for a thermal mean at 295 K, and Chambers's formula was summed over the electrons' semiclassical orbits on them, without magnetic breakdown. Except in any section on phonons, the scattering isn't calculated. Every state is assumed to have either the same mean free path λ or the same relaxation time, whose size then cancels from the weak-field Hall coefficient. In r²SCAN, PBEsol, LAK, HSE06 and r²SCAN with spin–orbit coupling the sheets are the program's coarser ones, since the run with the usual ones failed. The Hall tensors for assumed scattering in r²SCAN, PBEsol, LAK, HSE06 and r²SCAN with spin–orbit coupling, at 295 K, and any bands' parts of them, come instead from further runs, in which our own code summed the weak-field limit of Chambers's formula over the sheets' triangles, with no orbits. Those sheets were cut at the usual accuracy, though in r²SCAN, PBEsol, LAK, HSE06 and r²SCAN with spin–orbit coupling without the program's optional refinement.", "definitions": "The Hall tensor R is that of E = (R B) × J, and is negative for electrons. Its mean is a third of its trace. The Hall density is 1/|eR|, from that mean, and counts the carriers only for a single round pocket. ρλ is the resistivity times an equal path, and its mean is that of the mean conductivity. The Hall mobility is the size of the mean R over the mean resistivity, so in an anisotropic metal it mixes directions. It's left out where the anisotropy is extreme, or puts it above the mobility for every choice of axes. The ballistic conductance is per area of the named plane. x lies along a, y in the plane of a and b, and z at right angles to both.", "tests": "Our tests, as shares of a Hall tensor's largest component (or of 0.5e-10 m³/C, if that is more), for assumed scattering: in the main method, finer meshes and sheets moved about 4,000 metals' tensors at 0 K by a median 0.3%, about one in 100 by over 10%, and the worst by 56%. Our own sum over the triangles stands in for the orbits where the usual sheets failed, where ρλ differs over tenfold between directions, or where the tensors at 0 and 295 K lie very far apart. In PBEsol, VASP with BoltzTraP2 repeated 131 cells of up to 8 atoms within a median 2.5% for equal paths and 5% for equal times, though a tenth were over about 20% off, and the worst 73%. The finer settings moved the mean transverse magnetoresistance at 100 T nm by a median 0.3% of itself and up to 20%, where it's over 0.001%. HSE06's k-mesh is twice as coarse as the others', and neither it nor the phonons' meshes were tested.", "lab_check": "Our Hall coefficients missed their lab check, which was fixed beforehand for equal paths. In 15 nonmagnetic compounds at room temperature, two of them silicides and none an aluminide, the main method's differed from the measured ones by a median 59%, with one sign wrong, and 5 of 14 elements' signs were wrong too. For equal times the compounds' differed by 57%, with no sign wrong. With the phonons' own scattering they differed by 39%, with no sign wrong, in the 14 that gave a value. Most of the measurements are of films or were read off figures, and three doubtful ones were left out. Other studies of three of our worst misses, which we looked for only afterwards, differ from those used by up to tenfold and lie nearer to ours, so these figures may overstate our errors up to twofold.", "series": ["The Pd–Si system: Hall coefficients", "Crystals in Pnma with 4+8 Pd and 4 X in the primitive cell: Hall coefficients"], "doubts": ["Some of these results are doubtful; see the notes after them."], "with_the_phonons'_scattering": "Its phonons weren't calculated, so its stability is unchecked too.", "Hall_coefficient_at_295_K_for_assumed_scattering_1e-10_m3_C": {"r²SCAN": {"equal_mean_free_paths": {"field along a": 7.96, "field along b": -11.7, "field along c": 5.09, "mean": 0.437}, "equal_relaxation_times": {"field along a": 13.1, "field along b": -9.71, "field along c": 8.64, "mean": 4.01}}, "PBEsol": {"equal_mean_free_paths": {"field along a": 9.75, "field along b": -10.4, "field along c": 5.44, "mean": 1.59}, "equal_relaxation_times": {"field along a": 13.8, "field along b": -8.93, "field along c": 8.92, "mean": 4.6}}, "LAK": {"equal_mean_free_paths": {"field along a": 7.12, "field along b": -12.1, "field along c": 6.26, "mean": 0.425}, "equal_relaxation_times": {"field along a": 12.7, "field along b": -10.3, "field along c": 9.17, "mean": 3.88}}, "HSE06": {"equal_mean_free_paths": {"field along a": 6.27, "field along b": -12.8, "field along c": 4.35, "mean": -0.711}, "equal_relaxation_times": {"field along a": 11.6, "field along b": -11.0, "field along c": 7.78, "mean": 2.79}}, "r²SCAN with spin–orbit coupling": {"equal_mean_free_paths": {"field along a": 7.59, "field along b": -13.3, "field along c": 4.16, "mean": -0.506}, "equal_relaxation_times": {"field along a": 13.0, "field along b": -11.9, "field along c": 8.22, "mean": 3.1}}}, "its_mean_for_equal_paths": {"sign": "The methods disagree on its sign.", "range_across_methods_1e-10_m3_C": 2.3, "as_percent_of_their_mean_size": 310.0, "equal_times_give_the_opposite_sign_in": ["HSE06", "r²SCAN with spin–orbit coupling"]}, "from_that_mean": {"PBEsol": {"sign": "as of holes", "Hall_density_1e22_per_cm3": 3.92, "Hall_density_per_atom": 0.569, "Hall_mobility_for_each_nm_of_path_cm2_V_s": 0.515}}, "by_band_in_r²SCAN_for_equal_paths": {"about": "The bands near the Fermi level, upwards in energy, but for those with next to no part. Two that a screw axis sticks together on a face of the zone count as one.", "bands": [{"percent_of_the_conductivity": 0.3, "part_of_the_mean_Hall_coefficient_1e-10_m3_C": 0.299}, {"percent_of_the_conductivity": 47.9, "part_of_the_mean_Hall_coefficient_1e-10_m3_C": 13.3}, {"percent_of_the_conductivity": 51.8, "part_of_the_mean_Hall_coefficient_1e-10_m3_C": -13.2}]}, "magnetoresistance": {"about": "The rise of the resistivity in a field, in % and to no finer than 0.001, for equal paths. It depends only on the field times the path. A mean is over fields and currents along x, y and z. These values have no lab check.", "transverse_mean": {"r²SCAN": {"100 T nm": 3.1, "1000 T nm": 84.0}, "PBEsol": {"100 T nm": 3.0, "1000 T nm": 79.0}, "LAK": {"100 T nm": 3.2, "1000 T nm": 87.0}, "HSE06": {"100 T nm": 3.0, "1000 T nm": 86.0}, "r²SCAN with spin–orbit coupling": {"100 T nm": 3.2, "1000 T nm": 87.0}}, "longitudinal_mean": {"r²SCAN": {"100 T nm": 1.9, "1000 T nm": 30.0}, "PBEsol": {"100 T nm": 1.7, "1000 T nm": 28.0}, "LAK": {"100 T nm": 2.0, "1000 T nm": 30.0}, "HSE06": {"100 T nm": 1.8, "1000 T nm": 31.0}, "r²SCAN with spin–orbit coupling": {"100 T nm": 1.6, "1000 T nm": 26.0}}, "in_r²SCAN_at_100_T_nm": {"field along x": {"current along x": 1.7, "current along y": 2.7, "current along z": 2.8}, "field along y": {"current along x": 3.6, "current along y": 1.5, "current along z": 3.4}, "field along z": {"current along x": 3.3, "current along y": 3.0, "current along z": 2.4}}}, "Fermi_surface": {"r²SCAN": {"rho_lambda_1e-16_ohm_m2": {"along a": 31.6, "along b": 27.1, "along c": 34.3, "mean": 30.7}, "mean_speed_1e5_m_s": 4.83, "ballistic_conductance_1e15_S_m2": {"(001)": 0.216, "(100)": 0.235, "(010)": 0.262, "(110)": 0.249, "(101)": 0.238, "(011)": 0.237, "(111)": 0.245}}, "PBEsol": {"rho_lambda_1e-16_ohm_m2": {"along a": 32.3, "along b": 26.9, "along c": 34.4, "mean": 30.9}, "mean_speed_1e5_m_s": 4.68, "ballistic_conductance_1e15_S_m2": {"(001)": 0.216, "(100)": 0.231, "(010)": 0.261, "(110)": 0.248, "(101)": 0.236, "(011)": 0.236, "(111)": 0.243}}, "LAK": {"rho_lambda_1e-16_ohm_m2": {"along a": 31.5, "along b": 27.4, "along c": 34.4, "mean": 30.8}, "mean_speed_1e5_m_s": 4.75, "ballistic_conductance_1e15_S_m2": {"(001)": 0.214, "(100)": 0.236, "(010)": 0.26, "(110)": 0.248, "(101)": 0.237, "(011)": 0.237, "(111)": 0.245}}, "HSE06": {"rho_lambda_1e-16_ohm_m2": {"along a": 31.4, "along b": 26.6, "along c": 35.0, "mean": 30.6}, "mean_speed_1e5_m_s": 5.89, "ballistic_conductance_1e15_S_m2": {"(001)": 0.213, "(100)": 0.236, "(010)": 0.264, "(110)": 0.251, "(101)": 0.237, "(011)": 0.235, "(111)": 0.245}}, "r²SCAN with spin–orbit coupling": {"rho_lambda_1e-16_ohm_m2": {"along a": 32.9, "along b": 27.9, "along c": 35.6, "mean": 31.8}, "mean_speed_1e5_m_s": 4.7, "ballistic_conductance_1e15_S_m2": {"(001)": 0.208, "(100)": 0.225, "(010)": 0.253, "(110)": 0.241, "(101)": 0.229, "(011)": 0.229, "(111)": 0.237}}}, "at_0_K": {"Hall_coefficient_1e-10_m3_C": {"r²SCAN": {"equal_mean_free_paths": {"field along a": 6.6, "field along b": -11.8, "field along c": 4.07, "mean": -0.371}, "equal_relaxation_times": {"field along a": 12.8, "field along b": -10.3, "field along c": 8.07, "mean": 3.52}}}, "largest_change_of_a_component_with_finer_meshes_and_sheets_in_r²SCAN": {"equal_mean_free_paths": {"1e-10_m3_C": 0.016, "percent_of_the_largest_component": 0.1}, "equal_relaxation_times": {"1e-10_m3_C": 0.026, "percent_of_the_largest_component": 0.2}}}, "copper_calculated_likewise": {"Hall_coefficient_at_295_K_1e-10_m3_C": {"with_the_phonons'_scattering": {"r²SCAN": -0.399, "PBEsol": -0.389, "RPBE": -0.477}, "equal_mean_free_paths": {"r²SCAN": -0.357, "PBEsol": -0.358, "LAK": -0.35, "HSE06": -0.375}, "equal_relaxation_times": {"r²SCAN": -0.452, "PBEsol": -0.453, "LAK": -0.444, "HSE06": -0.472}}, "transverse_magnetoresistance_at_100_T_nm_percent": {"r²SCAN": 0.027, "PBEsol": 0.027, "LAK": 0.027, "HSE06": 0.028}}, "structure_in_r²SCAN": {"conventional_cell": {"lengths_A": [5.8315, 7.5486, 5.2748], "angles_deg": [90.0, 90.0, 90.0]}, "primitive_vectors_A": [[5.8315, 0.0, 0.0], [0.0, 7.5486, 0.0], [0.0, 0.0, 5.2748]], "fractional_sites": [["Pd", 0.0059, 0.25, 0.0976], ["Pd", 0.4941, 0.75, 0.5976], ["Pd", 0.9941, 0.75, 0.9024], ["Pd", 0.5059, 0.25, 0.4024], ["Pd", 0.1778, 0.0525, 0.6758], ["Pd", 0.3222, 0.9475, 0.1758], ["Pd", 0.8222, 0.5525, 0.3242], ["Pd", 0.6778, 0.4475, 0.8242], ["Pd", 0.8222, 0.9475, 0.3242], ["Pd", 0.6778, 0.0525, 0.8242], ["Pd", 0.1778, 0.4475, 0.6758], ["Pd", 0.3222, 0.5525, 0.1758], ["Si", 0.393, 0.25, 0.9689], ["Si", 0.107, 0.75, 0.4689], ["Si", 0.607, 0.75, 0.0311], ["Si", 0.893, 0.25, 0.5311]]}, "notes_on_the_results": {"doubts": ["In r²SCAN its bands' parts of the mean Hall coefficient for equal paths nearly cancel, so unequal scattering could change even its sign."]}, "run_times": ["r²SCAN relaxation of the crystal, with a search for lower electronic states, in our DFT code (16 atoms): 181 s on 32 vCPUs (Intel Xeon).", "r²SCAN Fermi sheets at 295 K, with their orbits in a magnetic field, in our DFT code, in which at least one calculation stopped for want of memory: 486 s on 16 vCPUs (AMD EPYC 9755).", "r²SCAN Fermi sheets at 295 K, with their orbits in a magnetic field, in our DFT code (16 atoms): 167 s on 16 vCPUs (AMD EPYC 9755).", "r²SCAN Fermi sheets at 0 K, with their orbits in a magnetic field, in our DFT code, 2 runs (16 atoms): 87 to 99 s each on 16 vCPUs (AMD EPYC, AMD EPYC 9755).", "PBEsol Fermi sheets at 295 K, with their orbits in a magnetic field, in our DFT code, in which at least one calculation stopped for want of memory: 254 s on 16 vCPUs (Intel Xeon).", "PBEsol Fermi sheets at 295 K, with their orbits in a magnetic field, in our DFT code (16 atoms): 99 s on 16 vCPUs (Intel Xeon).", "LAK Fermi sheets at 295 K, with their orbits in a magnetic field, in our DFT code, in which at least one calculation stopped for want of memory: 203 s on 16 vCPUs (Intel Xeon).", "LAK Fermi sheets at 295 K, with their orbits in a magnetic field, in our DFT code (16 atoms): 95 s on 16 vCPUs (Intel Xeon).", "HSE06 Fermi sheets at 295 K, with their orbits in a magnetic field, in our DFT code, in which at least one calculation stopped for want of memory: 247 s on 16 vCPUs (AMD EPYC).", "HSE06 Fermi sheets at 295 K, with their orbits in a magnetic field, in our DFT code (16 atoms): 122 s on 16 vCPUs (Intel Xeon).", "r²SCAN with spin–orbit coupling Fermi sheets at 295 K, with their orbits in a magnetic field, in our DFT code, in which at least one calculation stopped for want of memory: 920 s on 16 vCPUs (Intel Xeon).", "r²SCAN with spin–orbit coupling Fermi sheets at 295 K, with their orbits in a magnetic field, in our DFT code (16 atoms): 105 s on 16 vCPUs (AMD EPYC 9R45).", "r²SCAN Fermi sheets at 295 K, for the sum over their triangles, in our DFT code (16 atoms): 216 s on 16 vCPUs (AMD EPYC).", "PBEsol Fermi sheets at 295 K, for the sum over their triangles, in our DFT code (16 atoms): 205 s on 16 vCPUs (AMD EPYC).", "LAK Fermi sheets at 295 K, for the sum over their triangles, in our DFT code, in which at least one calculation stopped for want of memory: 285 s on 16 vCPUs (Intel Xeon).", "LAK Fermi sheets at 295 K, for the sum over their triangles, in our DFT code (16 atoms): 255 s on 32 vCPUs (Intel Xeon).", "HSE06 Fermi sheets at 295 K, for the sum over their triangles, in our DFT code, in which at least one calculation stopped for want of memory: 274 s on 16 vCPUs (AMD EPYC).", "HSE06 Fermi sheets at 295 K, for the sum over their triangles, in our DFT code (16 atoms): 198 s on 32 vCPUs (AMD EPYC).", "r²SCAN with spin–orbit coupling Fermi sheets at 295 K, for the sum over their triangles, in our DFT code, in which at least one calculation stopped for want of memory: 472 s on 16 vCPUs (Intel Xeon).", "r²SCAN with spin–orbit coupling Fermi sheets at 295 K, for the sum over their triangles, in our DFT code (16 atoms): 176 s on 32 vCPUs (AMD EPYC)."]}